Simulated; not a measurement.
{"formula": "BaZnGa2Ge", "space_group": "Imm2", "property": "orbital make-up of the electronic states", "method": {"name": "r²SCAN, with Löwdin's projections of the states", "program": "our DFT code", "known_error": "In our tests on 61 crystals, our DFT code and VASP agreed within 0.05 eV on a centre and 1 point on a share nine times in ten, but another choice of orbitals often changes a share by 10 to 60% of itself, and typically moves a centre by 0.1 eV, or by 0.3 for an early metal's d and 0.7 for a metal's p."}, "notes": ["Our DFT code projects the states on free atoms' orbitals, made orthogonal by Löwdin's method, and our own script averages over energy, so counts and shares are approximate.", "A shell's centre is the mean energy of the middle 80% of its filled states, over all its element's atoms, and its marks are the means around their 10% and 90% points. Its count includes its share of the bonds, so a formally empty shell has one too.", "In our tests against measurement (in arXiv:1505.05245 and arXiv:2007.11150), r²SCAN put the d states of Zn and Cd 1.6 to 3.2 eV too high.", "Energies are from the Fermi level, and states are counted down to −17 eV. A shell may have gaps between its marks, so its centre is a mean and needn't be a level. Weight in a distant band can pull a mark far out, and the centre too.", "Densities of states are of both spins, and are converged to about 5%, except beside narrow peaks and in dips. Those at the Fermi level are averaged over about 0.1 eV, so beside a steep edge they take in its tail.", "The rest of the states lies in shells that aren't named, such as most elements' outer s, or in no orbital, as between the atoms. Most metals' empty p shells aren't projected on, so their neighbours' counts and shares take in part of that weight.", "The empty d shell of Ba is projected on for the shares, and not for the counts.", "The d shell of Ba is wide enough to take in part of the neighbours' states, so its weight at the Fermi level can be too high.", "These states are calculated without spin–orbit coupling, which would split Ba 5p."], "values": {"filled_shells": {"Ba 5p": {"electrons_per_atom": 5.9, "centre_eV": -13.76, "lower_mark_eV": -14.0, "upper_mark_eV": -12.5}, "Zn 3d": {"electrons_per_atom": 10.0, "centre_eV": -7.53, "lower_mark_eV": -7.8, "upper_mark_eV": -7.2}, "Ga 4s": {"electrons_per_atom": 1.2, "centre_eV": -6.61, "lower_mark_eV": -9.8, "upper_mark_eV": -2.6}, "Ga 4p": {"electrons_per_atom": 2.5, "centre_eV": -3.38, "lower_mark_eV": -9.3, "upper_mark_eV": -0.8}, "Ge 4s": {"electrons_per_atom": 1.5, "centre_eV": -8.65, "lower_mark_eV": -10.5, "upper_mark_eV": -3.9}, "Ge 4p": {"electrons_per_atom": 3.4, "centre_eV": -2.92, "lower_mark_eV": -7.0, "upper_mark_eV": -0.9}}, "states_at_the_fermi_level_per_eV_per_atom": 0.2, "mean_states_per_eV_per_atom_in_ranges_from_the_fermi_level": {"−1.5 to 0 eV": 0.37, "−0.3 to 0 eV": 0.24, "0 to 0.3 eV": 0.18, "0 to 1.5 eV": 0.35}, "shares_at_the_fermi_level_percent": {"Ga 4p": 40, "Ge 4p": 21, "Ba 5d": 16, "Ga 4s": 8, "Ge 4s": 2, "Zn 3d": 1, "the rest": 13}, "states_at_the_fermi_level_per_eV_per_atom_of_its_element": {"Ba 5d": 0.16, "Zn 3d": 0.007, "Ga 4s": 0.038, "Ga 4p": 0.2, "Ge 4s": 0.022, "Ge 4p": 0.2}}, "structure": {"cell": {"a": 4.57, "b": 4.561, "c": 10.574}, "sites": [["Ba", "2a", 0, 0, 0], ["Zn", "2b", 0, 0.5, 0.2515], ["Ga", "2a", 0, 0, 0.3732], ["Ga", "2b", 0, 0.5, 0.7512], ["Ge", "2a", 0, 0, 0.6183]], "relaxed_in": "r²SCAN", "starting_structure": "a calculated one from the Alexandria database"}, "ground_state": {"method": "r²SCAN", "program": "our DFT code", "energy_above_hull_meV_per_atom": 21, "magnetic_order": "none"}, "notes_on_the_results": {"notes": ["Within 1.5 eV of the Fermi level the density of states, per eV and atom and averaged over about 0.1 eV, is highest (0.65) at the lower end of that range. Within 1.5 eV of the Fermi level it is lowest (0.16) at +0.10 eV."]}, "run_times": {"this_property": ["Our DFT code, r²SCAN single point with density of states, 2 runs (5 atoms, 9×9×9 k-mesh, 16×16×16 k-mesh for the density of states): 25 to 28 s each on 16 vCPUs (AMD EPYC).", "Of these, the runs added for the analysis of the shells (methods run: r²SCAN) used 6.7 vCPU-minutes.", "Of these, the runs added for the analysis of the Fermi level (methods run: r²SCAN) used 7.5 vCPU-minutes.", "A calculation may also rest on runs that weren't added for it."]}}